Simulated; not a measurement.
{"formula": "Ca3Ga2Al4", "space_group": "C2/m", "property": "orbital make-up of the electronic states", "method": {"name": "r²SCAN, with Löwdin's projections of the states", "program": "our DFT code", "known_error": "In our tests on 61 crystals, our DFT code and VASP agreed within 0.05 eV on a centre and 1 point on a share nine times in ten, but another choice of orbitals often changes a share by 10 to 60% of itself, and typically moves a centre by 0.1 eV, or by 0.3 for an early metal's d and 0.7 for a metal's p."}, "notes": ["Our DFT code projects the states on free atoms' orbitals, made orthogonal by Löwdin's method, and our own script averages over energy, so counts and shares are approximate.", "A shell's centre is the mean energy of the middle 80% of its filled states, over all its element's atoms, and its marks are the means around their 10% and 90% points. Its count includes its share of the bonds, so a formally empty shell has one too.", "Energies are from the Fermi level, and states are counted down to −17 eV. A shell may have gaps between its marks, so its centre is a mean and needn't be a level. Weight in a distant band can pull a mark far out, and the centre too.", "Densities of states are of both spins, and are converged to about 5%, except beside narrow peaks and in dips. Those at the Fermi level are averaged over about 0.1 eV, so beside a steep edge they take in its tail.", "The rest of the states lies in shells that aren't named, such as most elements' outer s, or in no orbital, as between the atoms. Most metals' empty p shells aren't projected on, so their neighbours' counts and shares take in part of that weight.", "The empty d shell of Ca is projected on for the shares, and not for the counts.", "The d shell of Ca is wide enough to take in part of the neighbours' states, so its weight at the Fermi level can be too high."], "structure": {"cell": {"a": 10.845, "b": 4.514, "c": 8.731, "beta": 107.35}, "sites": [["Ca", "2a", 0, 0, 0], ["Ca", "4i", 0.3604, 0, 0.3196], ["Ga", "4i", 0.3429, 0, 0.6821], ["Al", "4i", 0.0953, 0, 0.4241], ["Al", "4i", 0.2734, 0, 0.9381]], "relaxed_in": "r²SCAN", "starting_structure": "a calculated one from the Alexandria database"}, "values": {"filled_shells": {"Ga 4s": {"electrons_per_atom": 1.1, "centre_eV": -6.84, "lower_mark_eV": -8.7, "upper_mark_eV": -3.0}, "Ga 4p": {"electrons_per_atom": 2.7, "centre_eV": -2.68, "lower_mark_eV": -6.0, "upper_mark_eV": -0.7}, "Al 3p": {"electrons_per_atom": 2.6, "centre_eV": -2.53, "lower_mark_eV": -6.5, "upper_mark_eV": -0.6}}, "states_at_the_fermi_level_per_eV_per_atom": 0.3, "mean_states_per_eV_per_atom_in_ranges_from_the_fermi_level": {"−1.5 to 0 eV": 0.41, "−0.3 to 0 eV": 0.32, "0 to 0.3 eV": 0.31, "0 to 1.5 eV": 0.44}, "shares_at_the_fermi_level_percent": {"Al 3p": 38, "Ca 3d": 34, "Ga 4p": 17, "Ga 4s": 2, "the rest": 9}, "states_at_the_fermi_level_per_eV_per_atom_of_its_element": {"Ca 3d": 0.3, "Ga 4s": 0.028, "Ga 4p": 0.22, "Al 3p": 0.25}}, "ground_state": {"method": "r²SCAN", "program": "our DFT code", "energy_above_hull_meV_per_atom": 54, "magnetic_order": "none"}, "notes_on_the_results": {"notes": ["Within 1.5 eV of the Fermi level the density of states, per eV and atom and averaged over about 0.1 eV, is highest (0.61) at +1.30 eV. Within 1.5 eV of the Fermi level it is lowest (0.30) at +0.05 eV."]}, "run_times": {"this_property": ["Our DFT code, r²SCAN single point with density of states, 2 runs (9 atoms, 405 k-points, 2,048-point k-mesh for the density of states): 28 to 29 s each on 16 vCPUs (AMD EPYC).", "Of these, the runs added for the analysis of the shells (methods run: r²SCAN) used 7.7 vCPU-minutes.", "Of these, the runs added for the analysis of the Fermi level (methods run: r²SCAN) used 7.5 vCPU-minutes.", "A calculation may also rest on runs that weren't added for it."]}}